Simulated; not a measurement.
{"formula": "Zr4Pd2N", "space_group": "Fd-3m", "property": "electron–phonon coupling and superconductivity", "method": {"name": "Harmonic phonons and their coupling to the electrons by linear response in r²SCAN, without spin–orbit coupling, and then the isotropic Eliashberg equations, with an assumed μ* of 0.13, the conventional value (arXiv:cond-mat/9604124), which we take at the phonons' root mean square energy", "program": "dft", "known_error": "In our tests on 39 superconductors it gave 0.3 to 5.5 times the measured transition temperature, and typically 1.3 times, on 20 its λ was typically 1.5 times the value inferred from experiment, and a few metals that hardly superconduct, or don't, got transitions of up to 12 K."}, "notes": ["The mesh of phonons stands for a supercell 12 Å wide. The electrons' smearing of 0.4 eV, with which the phonons were calculated, can hide a weak charge-density wave. For the sums over the Fermi surface, the phonons and their coupling were interpolated onto a much denser mesh.", "Our own script gets the gap at 0 K, which is Δ and not 2Δ, from the isotropic transition by Mitrović's fit, the coherence length from that gap, and the penetration depth from λ and the plasma energy, as means over directions for a crystal without defects."], "values": {"electron_phonon_coupling_lambda": 0.55, "lambda_by_the_element_that_moves": {"Zr": 0.27, "Pd": 0.27, "N": 0.01}, "three_lowest_branches_share_of_lambda_percent": 19, "most_strongly_coupled_share_of_the_zone_that_gives_half_of_lambda_percent": 47, "superconducting_temperature_K": 1.2, "superconducting_temperature_at_other_mu_star_K": {"0.10": 1.9, "0.16": 0.67}, "superconducting_temperature_anisotropic_K": 1.2, "superconducting_temperature_by_mcmillans_formula_K": 1.4, "superconducting_temperature_by_allen_and_dynes_formula_K": 1.4, "superconducting_gap_meV": 0.18, "gap_spread_percent": 24, "london_penetration_depth_nm": 120, "coherence_length_nm": 160, "sommerfeld_coefficient_with_phonon_enhancement_mJ_per_K2_per_mol_of_formula_units": 16, "states_of_both_spins_at_fermi_level_per_eV_per_atom": 0.63, "plasma_energy_eV": 2.1, "root_mean_square_fermi_speed_1e6_m_per_s": 0.21, "coupling_weighted_logarithmic_mean_phonon_energy_meV": 11, "coupling_weighted_root_mean_square_phonon_energy_meV": 15, "lambda_times_mean_square_phonon_energy_meV2": 130, "phonon_energy_below_which_half_of_lambda_lies_meV": 12, "highest_phonon_energy_meV": 58}, "structure": {"origin_choice": 2, "cell": {"a": 12.487}, "sites": [["Zr", "16c", 0, 0, 0], ["Zr", "48f", 0.4441, 0.125, 0.125], ["Pd", "32e", 0.2152, 0.2152, 0.2152], ["N", "16d", 0.5, 0.5, 0.5]], "relaxed_in": "r²SCAN", "starting_structure": "a calculated one from the Materials Project"}, "ground_state": {"method": "r²SCAN", "program": "dft", "energy_above_hull_meV_per_atom": 0, "magnetic_order": "none"}, "notes_on_the_results": {"notes": ["The anisotropic transition temperature is from equations that let the gap vary over the Fermi surface, and follow the density of states away from the Fermi level. At a quarter of that temperature, the middle 90% of the states at the Fermi level have gaps of 0.16 to 0.20 meV, a spread of 24% of their mean.", "With an eighth of the points on the mesh for the Fermi surface, λ comes out 2% higher, and the transition within 0.1 K. The full mesh's density of states is within 3% of the converged one. The phonons' own mesh wasn't refined. At q = (0.5, 0.5, 0.5) in the reciprocal axes of the cell that is given, where a distortion would double the primitive cell, the phonons are merely interpolated, so an instability there could be missed."]}, "run_times": {"this_property": ["r²SCAN single point (28 atoms, 3×3×3 k-mesh): 18 s on 4 vCPUs (Intel Xeon).", "r²SCAN single point (28 atoms, 6×6×6 k-mesh): 22 s on 16 vCPUs (Intel Xeon).", "r²SCAN relaxation (28 atoms, 5×5×5 k-mesh, 2 steps): 8 s on 16 vCPUs (Intel Xeon).", "r²SCAN DFPT electron–phonon coupling with its ground state, Boltzmann resistivity and Eliashberg equations (28 atoms, 108 k-points, 4-point q-mesh, 2,048-point fine k- and q-mesh): 1.7 h on 60 vCPUs (Intel Xeon).", "Together these used 103 vCPU-hours."]}}